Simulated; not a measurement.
{"formula": "GdScBr6", "space_group": "C2", "property": "band gap", "method": {"name": "HSE06, without phonons or spin–orbit coupling", "program": "dft", "known_error": "In our tests on ten ionic halides to which it gave 4 to 6 eV, HSE06 was 1.1 to 2.6 eV narrower than the measured band gap."}, "notes": ["The least direct gap is taken within one spin.", "HSE06 with spin–orbit coupling isn't set up here for magnets.", "Coordinates of k are in the reciprocal axes of the conventional cell.", "The remaining notes are on the crystal's structure and ground state.", "r²SCAN+rVV10 can choose the wrong magnetic order, or give one to a crystal that really has none."], "caution": "The crystal's structure or ground state is in some doubt; see the notes after the results.", "values": {"band_gap_eV": 4.2, "gap_type": "indirect", "valence_top_at": "Γ", "conduction_bottom_at": "zone-boundary point k = (0, 1, 0)", "least_direct_gap_eV": 4.25, "least_direct_gap_at": "zone-boundary point k = (0, 1, 0)", "band_gap_with_spin_orbit_eV": null}, "structure": {"cell": {"a": 6.92, "b": 11.975, "c": 6.713, "beta": 110.04}, "sites": [["Gd", "2a", 0, 0, 0], ["Sc", "2a", 0, 0.6674, 0], ["Br", "4c", 0.2306, 0.8246, 0.2501], ["Br", "4c", 0.232, 0.6649, 0.7576], ["Br", "4c", 0.2418, 0.5128, 0.2461]], "relaxed_in": "r²SCAN+rVV10", "starting_structure": "a guess, made by putting other elements into another crystal's structure, and relaxing or resizing it with learned potentials"}, "ground_state": {"method": "r²SCAN+rVV10", "program": "dft", "energy_above_hull_meV_per_atom": 19, "band_gap_eV": 3.27, "magnetic_order": "ferromagnetic", "kind_of_order_is_decided_in_this_method": false}, "notes_on_the_results": {"notes": ["Both edges belong to the majority spin.", "The remaining notes are on the crystal's structure and ground state.", "The magnetic order is undecided, since the lowest states are too close to rank with confidence.", "The gap depends on the order: in r²SCAN+rVV10 and on the same k-points, another state, with opposed spins and no net moment, has a gap that is 0.07 eV wider."]}, "run_times": {"this_property": ["HSE06 single point with band energies (8 atoms, 3×3×3 k-mesh, bands at 5 k-points, spin-polarised): 23 s on 16 vCPUs (AMD EPYC)."]}}